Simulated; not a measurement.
{"formula": "CsGeI3", "space_group": "R3m", "property": "relaxed structure and ground state", "method": {"name": "r²SCANh", "program": "dft", "in_general": "The crystal is relaxed with density functional theory in a plane-wave PAW code, using r²SCANh, a hybrid of r²SCAN with a tenth of exact exchange, with spin. DFT starts from a learned potential's guess (PET-MAD or PET-OMat) where that lies near the starting structure, and from the starting structure too where the guess goes far. A few collinear magnetic orders are tried wherever a moment survives, and the relaxation keeps the starting symmetry unless such an order lowers it. All this is at 0 K, for perfectly ordered crystals, without zero-point energy, spin–orbit coupling, a Hubbard U or long-range dispersion forces. Here r²SCAN relaxes each crystal first and searches its magnetic orders. r²SCANh then relaxes it again on a coarser k-mesh, and its energy is corrected to the usual mesh by the change that r²SCAN shows between the two. That leaves an error of about 2 meV per atom in an insulator, and up to 20 in a metal. Where both functionals give a crystal no moments and a gap of over 0.15 eV, and r²SCAN shows that the coarser mesh displaces its structure, that is corrected in the same way.", "caveats": ["Spin–orbit coupling, which is left out, may narrow this gap. In our tests on 207 iodides, pooled over methods from PBE and r²SCAN to hybrids and G₀W₀, it took 0.2 eV off the gap in the median, and up to 0.5."]}, "values": {"volume_Å3_per_atom": 44.68, "density_g_per_cm3": 4.36, "formation_energy_eV_per_atom": -0.952, "band_gap_eV": 1.53, "least_direct_gap_eV": 1.53, "magnetic_order": "none"}, "structure": {"cell": {"a": 8.448, "c": 10.845}, "sites": [["Cs", "3a", 0, 0, 0], ["Ge", "3a", 0, 0, 0.4648], ["I", "9b", 0.1628, 0.8372, 0.3397]], "relaxed_in": "r²SCANh", "starting_structure": "a measured one from the Crystallography Open Database", "before_relaxation": {"space_group": "R3m", "cell": {"a": 8.358, "c": 10.61}, "sites": [["Cs", "3a", 0, 0, 0], ["Ge", "3a", 0, 0, 0.4706], ["I", "9b", 0.1639, 0.8361, 0.3391]]}}, "measured": ["Measured at an unlisted temperature: a = 8.358 Å and c = 10.610 Å (Stoumpos et al., Journal of the American Chemical Society, 2015; COD 4123710). The relaxed volume is 4.4% larger. In the measured cell, the relaxed fractional coordinates put every atom within 0.06 Å of its measured place."], "notes_on_the_results": {"notes": ["Relaxed CsGeI₃: space group R3m, 5 atoms in the primitive cell, 44.68 Å³ per atom, 4.36 g/cm³", "Neighbours: Cs has 12 I (6 at 4.22, 3 at 4.34 and 3 at 4.39 Å) [CsI₁₂ cuboctahedron]. Ge has 6 I (3 at 2.74 and 3 at 3.37 Å) [GeI₃ trigonal pyramid]. I has 2 Ge at 2.74 and 3.37 Å (168° apart) and 4 Cs (2 at 4.22, 1 at 4.34 and 1 at 4.39 Å).", "Formation energy: −0.952 eV per atom, from bcc Cs (space group Im-3m), Ge (space group Fd-3m) and solid I₂ (space group Cmce).", "Magnetism: no moments.", "r²SCAN had relaxed the crystal to 44.56 Å³ per atom.", "Band gap (r²SCANh): 1.53 eV, direct, at the zone-boundary point k = (0, 0, 1.5). Spin–orbit coupling, which is left out, may narrow this gap. In our tests on 207 iodides, pooled over methods from PBE and r²SCAN to hybrids and G₀W₀, it took 0.2 eV off the gap in the median, and up to 0.5. On this structure r²SCAN's gap is 1.17 eV, and direct. Here k is in the reciprocal axes of the conventional cell."]}, "run_times": {"this_calculation": ["r²SCAN single point, 8 runs (5 atoms): from 3 s (32 k-points) to 20 s (256 k-points) on 4 vCPUs (Intel Xeon), summing to 80 s.", "r²SCAN relaxation, 4 runs (5 atoms): from 39 s (32 k-points, 10 steps) to 1.9 min (196 k-points, 8 steps) on 4 vCPUs (Intel Xeon), summing to 5.8 min.", "r²SCANh relaxation, 2 runs (5 atoms): 81 s (32 k-points, 6 steps) and 2.1 min (3×3×3 k-mesh, 8 steps) on 16 vCPUs.", "r²SCANh single point (5 atoms, 32 k-points): 19 s on 16 vCPUs (AMD EPYC).", "r²SCAN single point with band energies, 2 runs (5 atoms, 54 k-points): 5 s (bands at 3 k-points) and 10 s (bands at 35 k-points) on 4 vCPUs (Intel Xeon).", "r²SCANh single point with band energies (5 atoms, 80 k-points, bands at 1 k-point): 50 s on 16 vCPUs (Intel Xeon).", "Together these used 1.7 vCPU-hours."]}}